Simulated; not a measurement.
{"formula": "La2Pd4Al3Ge", "space_group": "P-4m2", "property": "electric field gradients and quadrupole couplings", "method": {"name": "r²SCAN", "program": "our DFT code", "known_error": "In our tests on 74 crystals, 83 quadrupole couplings of various elements lay typically 10% from the measured ones, and within 25% four times in five, though small ones can be far off."}, "notes": ["The gradients are for atoms at rest. Vzz is the tensor's principal value of largest size. A coupling is the size of eQVzz/h, for the isotope's tabulated quadrupole moment Q (Stone, IAEA, INDC(NDS)-0833, 2021). A site's number counts its element's sites in the structure's order."], "caution": "Some of these results are doubtful; see the notes after them.", "structure": {"cell": {"a": 4.417, "c": 10.071}, "sites": [["La", "2g", 0, 0.5, 0.2534], ["Pd", "1a", 0, 0, 0], ["Pd", "1b", 0.5, 0.5, 0], ["Pd", "2g", 0, 0.5, 0.6284], ["Al", "1c", 0.5, 0.5, 0.5], ["Al", "2g", 0, 0.5, 0.8794], ["Ge", "1d", 0, 0, 0.5]], "relaxed_in": "r²SCAN", "starting_structure": "a calculated one from the Alexandria database"}, "values": {"sites": {"La": {"Vzz_1e21_V_per_m2": 4.38, "asymmetry": 0.52, "isotope": "139La", "quadrupole_coupling_size_MHz": 21.8, "highest_NQR_line_MHz": 4.54}, "Pd1": {"Vzz_1e21_V_per_m2": 6.06, "asymmetry": 0.0, "isotope": "105Pd", "quadrupole_coupling_size_MHz": 96.6, "highest_NQR_line_MHz": 29.0}, "Pd2": {"Vzz_1e21_V_per_m2": 6.34, "asymmetry": 0.0, "isotope": "105Pd", "quadrupole_coupling_size_MHz": 101, "highest_NQR_line_MHz": 30.3}, "Pd3": {"Vzz_1e21_V_per_m2": 3.85, "asymmetry": 0.55, "isotope": "105Pd", "quadrupole_coupling_size_MHz": 61.5, "highest_NQR_line_MHz": 17.5}, "Al1": {"Vzz_1e21_V_per_m2": -1.84, "asymmetry": 0.0, "Vzz_axis": "along c", "isotope": "27Al", "quadrupole_coupling_size_MHz": 6.5, "highest_NQR_line_MHz": 1.95}, "Al2": {"Vzz_1e21_V_per_m2": -0.77, "asymmetry": 0.2, "Vzz_axis": "along c (towards a neighbouring Pd)", "isotope": "27Al", "quadrupole_coupling_size_MHz": 2.74, "highest_NQR_line_MHz": 0.816}, "Ge": {"Vzz_1e21_V_per_m2": -5.91, "asymmetry": 0.0, "isotope": "73Ge", "quadrupole_coupling_size_MHz": 28.0, "highest_NQR_line_MHz": 4.67}}}, "ground_state": {"method": "r²SCAN", "program": "our DFT code", "energy_above_hull_meV_per_atom": 52, "magnetic_order": "none"}, "notes_on_the_results": {"notes": ["By Löwdin's projections, Al1's p orbital along the axis of Vzz holds 0.81 electrons, and the two across it 0.66 each on average; Al2's p orbital along the axis of Vzz holds 0.78 electrons, and the two across it 0.73 each on average. These counts move charge from anions to cations, so they compare only between sites with like neighbours, and to about 0.03 electron. In our tests an imbalance of under 0.2 electron followed the gradient poorly.", "The gradient at Pd1, Pd2 and Pd3 is what is left of large parts that cancel. In our repeats of gradients over 0.3 × 10²¹ V/m² that passed our other checks, our DFT code's and VASP's sizes differed by over a quarter at 3 of 36 sites of Pd and 12 of 55 of Pt.", "At La, Pd1, Pd2, Pd3 and Ge, a coarser mesh of k-points may change the gradient by up to a quarter, or by 0.04 × 10²¹ V/m² where it is small."]}, "run_times": {"this_property": ["Our DFT code, r²SCAN single point with electric field gradients, 2 runs (10 atoms): 16 s (968 k-points) and 28 s (2,028 k-points) on 16 vCPUs (AMD EPYC).", "Our DFT code, r²SCAN single point (10 atoms, 432 k-points): 39 s on 4 vCPUs (AMD EPYC).", "Together these used 14 vCPU-minutes."]}}